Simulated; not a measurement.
{"formula": "PbIn2SnCl6", "space_group": "R3", "property": "spin–orbit splittings at the band edges", "method": {"name": "r²SCAN with spin–orbit coupling", "program": "dft", "known_error": "In our tests on 11 semiconductors with no atom heavier than tellurium, r²SCAN's split-off energies were typically 5% under the measured ones (in Carrier and Wei, arXiv:cond-mat/0403409), while its gaps are usually too narrow, and its spin splittings have had only one test against measurement (Sakano et al., arXiv:1205.3005)."}, "notes": ["The bands, and so the gap, were made self-consistent with spin–orbit coupling, with no atom moved.", "Coordinates of k are in the reciprocal axes of the conventional cell.", "The remaining notes are on the crystal's structure and ground state.", "Without spin–orbit coupling, the gap in r²SCAN+rVV10 of a halide of Tl or Pb is typically about 10% too narrow.", "With spin–orbit coupling a gap in r²SCAN+rVV10 is usually too narrow, so it needn't be nearer the real one than the gap without."], "caution": "The crystal's structure or ground state is in some doubt; see the notes after the results.", "structure": {"cell": {"a": 8.084, "c": 15.442}, "sites": [["Pb", "3a", 0, 0, 0], ["In", "3a", 0, 0, 0.259], ["In", "3a", 0, 0, 0.7598], ["Sn", "3a", 0, 0, 0.5031], ["Cl", "9b", 0.0643, 0.4225, 0.7856], ["Cl", "9b", 0.068, 0.6355, 0.2821]], "relaxed_in": "r²SCAN+rVV10", "starting_structure": "a calculated one from the Alexandria database"}, "values": {"r²SCAN_gap_without_the_coupling_eV": 3.02, "r²SCAN_gap_with_the_coupling_eV": 2.58, "valence_top_at": "zone-boundary point k = (0, 0, 1.5)", "conduction_bottom_at": "near k = (0.25, 0.44, 0.6)", "valence_spin_splitting_meV": 0, "valence_spin_splitting_coefficient_α_eV_Å": "under 0.05", "conduction_spin_splitting_meV": 210}, "ground_state": {"method": "r²SCAN+rVV10", "program": "dft", "energy_above_hull_meV_per_atom": 63, "magnetic_order": "none"}, "notes_on_the_results": {"notes": ["Without the coupling, neither edge is a threefold level that lies clear of the other bands, so no split-off energy is given.", "Spins at the valence edge: the band's two branches lie within 1 meV of each other. Near the zone-boundary point k = (0, 0, 1.5) they have no splitting that is linear in k, or one with a coefficient under 0.05 eV Å. The fit gives about 0.013, which is too small to be resolved here.", "Spins at the conduction edge: the band's two branches lie 208 meV apart. The edge is a valley away from the k-points at which time reversal makes them meet, so it has no linear coefficient. Of such points the band comes nearest to the edge at the zone-boundary point k = (0, 0.5, 1), 121 meV higher, near which its branches part by 2αk, with α of 0.77 eV Å roughly along [3 0 −1], 0.47 roughly along [2 −1 3], and next to nothing at right angles to both.", "The remaining notes are on the crystal's structure and ground state.", "The crystal's relaxation moved far from the starting structure."]}, "run_times": {"this_property": ["r²SCAN single point, 2 runs (10 atoms): 8 s (50 k-points) and 22 s (162 k-points) on 4 vCPUs (Intel Xeon).", "r²SCAN single point with band energies, 2 runs (10 atoms, 50 k-points): 20 s (bands at 26 k-points) and 32 s (bands at 53 k-points) on 4 vCPUs (Intel Xeon).", "r²SCAN+SOC single point with band energies (10 atoms, 50 k-points, with a search for the band edges over many further k-points): 33 s on 16 vCPUs (Intel Xeon).", "Together these used 14 vCPU-minutes."]}}